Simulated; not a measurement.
{"series": "As on Ti's site in different crystals", "what_changes": "the host, in order of its band gap", "about": "These values are gathered from the members' own records, and the series may have further members that aren't given here. A pair of members is compared in the methods that have both. The methods disagree on it if two put it in opposite orders, each by more than any stated margin, and it's otherwise too close to tell if one is within that margin. Signs are counted likewise. A percentage is null where the mean size is within the margin. Agreement between methods doesn't show that they're right.", "quantities": [{"quantity": "the donor level, at which it stops being positive, in eV below the conduction-band bottom", "methods_and_checks": ["Each member is one guest atom in a supercell at one k-point, corrected for the cell's size, and usually by a larger cell in r²SCAN, which in narrow gaps has four. With VASP its structures were searched for in PBEsol and relaxed in r²SCAN, with rVV10 where that is named. The hybrids HSE06 and DD-RSH-CAM, in our DFT code, start mainly from those and from each other's, and r²SCAN's levels are set against HSE06's band edges, so the three aren't independent. Spin–orbit coupling is left out. Where an element has several sites, members may be on different ones. A value that isn't settled is left out, and the members' own records have further doubts. On 104 measured levels r²SCAN was 14% of the gap off on average, which passed our mark. It missed on 3d metals on a site and in Ge. On 105 measured levels HSE06 was 13% of the gap off on average, which passed our mark. It missed on 3d metals on a site, on interstitials and in Ge. On 98 measured levels DD-RSH-CAM was 16% of the gap off on average, which passed our mark. It missed on 3d metals on a site, on interstitials, in Ge, on single acceptors, on interstitial hydrogen and on 3d metals. The tests of the method as it's run here weren't blind: the calculation, and our rules for which values count, were refined after results on those cases had been seen, though nothing was fitted to them. In earlier blind tests against measurement, all three passed our mark on hydrogen and missed it on single donors, and r²SCAN passed it on 3d metals and missed it on single acceptors. A level in the gap is never negative, so the tally of signs says nothing here."], "members": [{"member": "PbTiO3 (P4mm)", "note": "It is (+1/−1) in each method.", "r²SCAN": 1.17, "HSE06": 1.24, "DD-RSH-CAM": 1.77}, {"member": "TiO2 (P4_2/mnm)", "note": "It is (+1/−1) in r²SCAN and HSE06.", "r²SCAN": 0.68, "HSE06": 0.55, "DD-RSH-CAM": 0.86}, {"member": "BaTiO3 (P4mm)", "note": "It is (+1/−1) in each method. The host is probably unstable at 0 K.", "r²SCAN": 0.78, "HSE06": 0.89, "DD-RSH-CAM": 1.33}, {"member": "SrTiO3 (Pm-3m)", "note": "None is counted, though there may be one, in r²SCAN. It isn't settled in HSE06 and DD-RSH-CAM. The host is probably unstable at 0 K."}, {"member": "TiO2 (I4_1/amd)", "note": "It is (+1/−1) in each method.", "r²SCAN": 0.31, "HSE06": 0.19, "DD-RSH-CAM": 0.53}, {"member": "BaTiO3 (R3m)", "note": "It is (+1/−1) in each method.", "r²SCAN": 1.29, "HSE06": 1.43, "DD-RSH-CAM": 1.84}, {"member": "Pb2ZrTiO6 (R3m)", "note": "It is (+1/−1) in each method.", "r²SCAN": 1.27, "HSE06": 1.43, "DD-RSH-CAM": 1.72}], "agreement": {"margin": 0.05, "all methods": {"on_each_member's_sign": {"agree": 6, "disagree": 0}, "on_each_pair's_order": {"agree": 13, "disagree": 0, "too_close_to_tell": 2}}, "HSE06 against r²SCAN": {"on_each_member's_sign": {"agree": 6, "disagree": 0}, "on_each_pair's_order": {"agree": 14, "disagree": 0, "too_close_to_tell": 1}, "mean_difference": 0.0383, "mean_absolute_difference_as_percent_of_the_mean_size": 13.3, "mean_absolute_difference_in_changes_between_members_as_percent_of_their_mean_size": 32.2}, "DD-RSH-CAM against r²SCAN": {"on_each_member's_sign": {"agree": 6, "disagree": 0}, "on_each_pair's_order": {"agree": 13, "disagree": 0, "too_close_to_tell": 2}, "mean_difference": 0.425, "mean_absolute_difference_as_percent_of_the_mean_size": 46.4, "mean_absolute_difference_in_changes_between_members_as_percent_of_their_mean_size": 45.2}}}, {"quantity": "the acceptor level, at which it turns negative, in eV above the valence-band top", "methods_and_checks": ["Each member is one guest atom in a supercell at one k-point, corrected for the cell's size, and usually by a larger cell in r²SCAN, which in narrow gaps has four. With VASP its structures were searched for in PBEsol and relaxed in r²SCAN, with rVV10 where that is named. The hybrids HSE06 and DD-RSH-CAM, in our DFT code, start mainly from those and from each other's, and r²SCAN's levels are set against HSE06's band edges, so the three aren't independent. Spin–orbit coupling is left out. Where an element has several sites, members may be on different ones. A value that isn't settled is left out, and the members' own records have further doubts. On 104 measured levels r²SCAN was 14% of the gap off on average, which passed our mark. It missed on 3d metals on a site and in Ge. On 105 measured levels HSE06 was 13% of the gap off on average, which passed our mark. It missed on 3d metals on a site, on interstitials and in Ge. On 98 measured levels DD-RSH-CAM was 16% of the gap off on average, which passed our mark. It missed on 3d metals on a site, on interstitials, in Ge, on single acceptors, on interstitial hydrogen and on 3d metals. The tests of the method as it's run here weren't blind: the calculation, and our rules for which values count, were refined after results on those cases had been seen, though nothing was fitted to them. In earlier blind tests against measurement, all three passed our mark on hydrogen and missed it on single donors, and r²SCAN passed it on 3d metals and missed it on single acceptors. A level in the gap is never negative, so the tally of signs says nothing here."], "members": [{"member": "PbTiO3 (P4mm)", "note": "It is (+1/−1) in each method.", "r²SCAN": 1.88, "HSE06": 1.87, "DD-RSH-CAM": 2.09}, {"member": "TiO2 (P4_2/mnm)", "note": "It is (+1/−1) in r²SCAN and HSE06.", "r²SCAN": 2.69, "HSE06": 2.87, "DD-RSH-CAM": 3.29}, {"member": "BaTiO3 (P4mm)", "note": "It is (+1/−1) in each method. The host is probably unstable at 0 K.", "r²SCAN": 2.53, "HSE06": 2.46, "DD-RSH-CAM": 2.98}, {"member": "SrTiO3 (Pm-3m)", "note": "None is counted, though there may be one, in r²SCAN. It isn't settled in HSE06 and DD-RSH-CAM. The host is probably unstable at 0 K."}, {"member": "TiO2 (I4_1/amd)", "note": "It is (+1/−1) in each method.", "r²SCAN": 3.32, "HSE06": 3.48, "DD-RSH-CAM": 4.13}, {"member": "BaTiO3 (R3m)", "note": "It is (+1/−1) in each method.", "r²SCAN": 2.67, "HSE06": 2.73, "DD-RSH-CAM": 3.35}, {"member": "Pb2ZrTiO6 (R3m)", "note": "It is (+1/−1) in each method.", "r²SCAN": 2.6, "HSE06": 2.49, "DD-RSH-CAM": 2.7}], "agreement": {"margin": 0.05, "all methods": {"on_each_member's_sign": {"agree": 6, "disagree": 0}, "on_each_pair's_order": {"agree": 13, "disagree": 2}}, "HSE06 against r²SCAN": {"on_each_member's_sign": {"agree": 6, "disagree": 0}, "on_each_pair's_order": {"agree": 13, "disagree": 0, "too_close_to_tell": 2}, "mean_difference": 0.035, "mean_absolute_difference_as_percent_of_the_mean_size": 3.8, "mean_absolute_difference_in_changes_between_members_as_percent_of_their_mean_size": 28.5}, "DD-RSH-CAM against r²SCAN": {"on_each_member's_sign": {"agree": 6, "disagree": 0}, "on_each_pair's_order": {"agree": 13, "disagree": 1, "too_close_to_tell": 1}, "mean_difference": 0.475, "mean_absolute_difference_as_percent_of_the_mean_size": 18.2, "mean_absolute_difference_in_changes_between_members_as_percent_of_their_mean_size": 65.9}}}, {"quantity": "formation energy from the elements at 0 K, with the Fermi level in mid-gap, in eV", "methods_and_checks": ["The guest comes from its element at 0 K, and any atom that it replaces returns to its own, so no compound limits their chemical potentials. The Fermi level is in the middle of HSE06's gap, and each method has its own lowest charge there. The elements have r²SCAN's structures and magnetic orders in each method, but for weak moments and moves worth under 0.05 eV, and any change that r²SCAN found in a larger supercell is added in each. Unless it's noted otherwise, the r²SCAN and rev-vdW-DF2 values are VASP's, shifted by our DFT code's difference from it on single points in r²SCAN. The HSE06 value comes from the same code and supercells as its levels, with no dispersion forces. The rev-vdW-DF2 value comes from single points in VASP on r²SCAN's structures and spins, at each charge within 0.5 eV of the lowest in r²SCAN. HSE06's and rev-vdW-DF2's formation energies haven't been checked against measurements."], "members": [{"member": "PbTiO3 (P4mm)", "note": "HSE06's value rests on elemental Ti, and a hybrid is poorly suited to a metal with partly filled d bands.", "r²SCAN": 6.77, "HSE06": 6.67, "rev-vdW-DF2": 6.58}, {"member": "TiO2 (P4_2/mnm)", "note": "HSE06's value rests on elemental Ti, and a hybrid is poorly suited to a metal with partly filled d bands.", "r²SCAN": 5.84, "HSE06": 5.68, "rev-vdW-DF2": 5.65}, {"member": "BaTiO3 (P4mm)", "note": "HSE06's value rests on elemental Ti, and a hybrid is poorly suited to a metal with partly filled d bands. The host is probably unstable at 0 K.", "r²SCAN": 6.11, "HSE06": 5.95, "rev-vdW-DF2": 5.98}, {"member": "SrTiO3 (Pm-3m)", "note": "HSE06's value rests on elemental Ti, and a hybrid is poorly suited to a metal with partly filled d bands. The host is probably unstable at 0 K.", "r²SCAN": 5.63, "HSE06": 5.54, "rev-vdW-DF2": 5.5}, {"member": "TiO2 (I4_1/amd)", "note": "HSE06's value rests on elemental Ti, and a hybrid is poorly suited to a metal with partly filled d bands.", "r²SCAN": 5.68, "HSE06": 5.52, "rev-vdW-DF2": 5.5}, {"member": "BaTiO3 (R3m)", "note": "HSE06's value rests on elemental Ti, and a hybrid is poorly suited to a metal with partly filled d bands.", "r²SCAN": 6.41, "HSE06": 6.27, "rev-vdW-DF2": 6.19}, {"member": "Pb2ZrTiO6 (R3m)", "note": "HSE06's value rests on elemental Ti, and a hybrid is poorly suited to a metal with partly filled d bands.", "r²SCAN": 6.53, "HSE06": 6.55, "rev-vdW-DF2": 6.26}], "agreement": {"margin": 0.1, "all methods": {"on_each_member's_sign": {"agree": 7, "disagree": 0}, "on_each_pair's_order": {"agree": 19, "disagree": 0, "too_close_to_tell": 2}}, "HSE06 against r²SCAN": {"on_each_member's_sign": {"agree": 7, "disagree": 0}, "on_each_pair's_order": {"agree": 20, "disagree": 0, "too_close_to_tell": 1}, "mean_difference": -0.113, "mean_absolute_difference_as_percent_of_the_mean_size": 1.9, "mean_absolute_difference_in_changes_between_members_as_percent_of_their_mean_size": 13.0}, "rev-vdW-DF2 against r²SCAN": {"on_each_member's_sign": {"agree": 7, "disagree": 0}, "on_each_pair's_order": {"agree": 19, "disagree": 0, "too_close_to_tell": 2}, "mean_difference": -0.187, "mean_absolute_difference_as_percent_of_the_mean_size": 3.0, "mean_absolute_difference_in_changes_between_members_as_percent_of_their_mean_size": 10.7}}}]}